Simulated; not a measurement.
{"formula": "In3GaAs4", "space_group": "P-43m", "property": "Bader charges", "method": {"name": "r²SCAN+rVV10, with Bader's analysis of the density", "program": "our DFT code", "known_error": "In our tests on over 100 crystals, our DFT code's and VASP's mean charges of an element differed by 0.01 e in the median, and by about 0.3 e at most, in perchlorates, where our DFT code's match a calculation with all the electrons."}, "notes": ["A Bader charge is not an oxidation state: in a salt it's usually smaller, and in an alloy it also counts how the atoms share the space.", "Our own script averages the atoms' charges, and gives any maximum of the density on a bond between two like atoms of a non-metal or metalloid to those atoms."], "caution": "The crystal's structure or ground state is in some doubt; see the notes after the results.", "structure": {"cell": {"a": 5.973}, "sites": [["In", "3c", 0, 0.5, 0.5], ["Ga", "1a", 0, 0, 0], ["As", "4e", 0.2395, 0.2395, 0.2395]], "relaxed_in": "r²SCAN+rVV10", "starting_structure": "an ordered model of a disordered alloy, made by putting other elements into a structure from the Materials Project or the Crystallography Open Database and relaxing it with the learned potential PET-OMat"}, "values": {"mean_charges_e": {"In": 0.83, "Ga": 0.78, "As": -0.82}, "mean_basin_volumes_Å3": {"In": 23.1, "Ga": 17.3, "As": 31.6}}, "ground_state": {"method": "r²SCAN+rVV10", "program": "our DFT code", "energy_above_hull_meV_per_atom": 15, "magnetic_order": "none"}, "notes_on_the_results": {"notes": ["The remaining notes are on the crystal's structure and ground state.", "In r²SCAN+rVV10, a gap as narrow as this crystal's is often half the real one, or less."]}, "run_times": {"this_property": ["Our DFT code, r²SCAN+rVV10 single point with Bader charges (8 atoms, 256 k-points): 15 s on 4 vCPUs (AMD EPYC)."]}}